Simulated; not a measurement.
{"formula": "Sn2Se3", "space_group": "P-3m1", "property": "Mössbauer parameters", "of": {"nucleus": "119Sn"}, "method": {"name": "r²SCAN+rVV10", "program": "dft", "known_error": "In our tests its isomer shifts missed 27 measured ones by 0.12 mm/s on average, and its splittings were typically a quarter off, and too large for tin(II)."}, "notes": ["The parameters are for atoms at rest. Velocities are for the γ ray of 23.87 keV. The splitting has the sign of eQVzz, for the excited level's tabulated quadrupole moment Q of −132 mb (Stone, IAEA, INDC(NDS)-0833, 2021).", "The isomer shift is against CaSnO₃ or SnO₂, from the density at the nucleus by a straight line that is fitted to the measured shifts of 27 sites. How well it ranks similar crystals hasn't been tested.", "Spin–orbit coupling is left out, which can move the gradients at and beside Sn. In our tests it moved some heavy elements' by next to nothing, and Bi's in Bi₂Se₃ by over half."], "caution": "The crystal's structure or ground state is in some doubt; see the notes after the results.", "values": {"sites": {"Sn": {"isomer_shift_mm_per_s": 2.52, "quadrupole_splitting_mm_per_s": 0.06, "Vzz_1e21_V_per_m2": -0.75, "asymmetry": 0, "Vzz_axis": "along c"}}}, "structure": {"cell": {"a": 3.993, "c": 9.462}, "sites": [["Sn", "2d", "1/3", "2/3", 0.1905], ["Se", "1a", 0, 0, 0], ["Se", "2d", "1/3", "2/3", 0.653]], "relaxed_in": "r²SCAN+rVV10", "starting_structure": "a calculated one from the Alexandria database"}, "ground_state": {"method": "r²SCAN+rVV10", "program": "dft", "energy_above_hull_meV_per_atom": 24, "magnetic_order": "none"}, "notes_on_the_results": {"notes": ["By Löwdin's projections, Sn's valence shell holds 1.58 s and 1.98 p electrons, of which the p orbital along the axis of Vzz holds 0.67 electrons, and the two across it 0.65 each on average. These counts move charge from anions to cations, so they compare only between sites with like neighbours, and to about 0.03 electron. In our tests an imbalance of under 0.2 electron followed the gradient poorly. In a few test crystals an s electron was worth about +3.6 mm/s of shift, and a p electron −0.4.", "The remaining notes are on the crystal's structure and ground state.", "Another structure of this formula, one built by analogy with a form of Sn₂S₃, in space group Pnma, lies 19 meV per atom below the crystal."]}, "run_times": {"this_property": ["r²SCAN+rVV10 single point with electric field gradients, 2 runs (5 atoms): 7 s (3,087 k-points) and 7 s (1,701 k-points) on 16 vCPUs (AMD EPYC).", "r²SCAN+rVV10 single point (5 atoms, 882 k-points): 16 s on 4 vCPUs (AMD EPYC).", "Together these used 4.8 vCPU-minutes."]}}